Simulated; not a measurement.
{"formula": "Cu2NiF6", "space_group": "C2/m", "property": "electronic permittivity and Born charges", "method": {"name": "HSE06 perturbation theory, with the ions held, on the structure from r²SCAN+U (U = 2.4 eV on Ni), in its magnetic order", "program": "dft", "known_error": "In our tests of HSE06 on 15 magnetic insulators, beside four in which it gave no value or didn't finish, the electronic permittivity was typically 6% from the measured one, and no crystal's mean error was much over 10%, except in two compounds of Eu, whose values were 20 and 51% too high."}, "notes": ["The indices and the reflectance, at normal incidence, hold well below the gap and above the vibrations, and the polarisability is by Clausius and Mossotti's relation. A single permittivity is a mean over directions, and the single index and the reflectance follow from the mean electronic permittivity. The principal indices are listed lowest first, and the birefringence is their spread.", "Tensors have x along a and y in the plane of a and b, and a Born tensor is that of the atom at its site's listed position, with a row for each direction of the field. An element's sites are numbered in the structure's order.", "The structure's stability wasn't tested in HSE06.", "The remaining notes are on the crystal's structure and ground state.", "r²SCAN+U can choose the wrong magnetic order, or give one to a crystal that really has none."], "caution": "Some of these results are doubtful; see the notes after them.", "values": {"electronic_permittivity": 2.52, "refractive_index": 1.59, "principal_refractive_indices": [1.539, 1.588, 1.632], "birefringence": 0.094, "reflectance_below_the_gap": 0.051, "electronic_polarisability_Å3_per_formula_unit": 8.09, "electronic_permittivity_tensor": [[2.43, 0, 0.08], [0, 2.66, 0], [0.08, 0, 2.46]], "born_charges_e": [{"site": "Cu", "mean": 2.12, "tensor": [[2.03, 0, 0.09], [0, 2.43, 0], [0.16, 0, 1.9]]}, {"site": "Ni", "mean": 2.29, "tensor": [[2.17, 0, 0.02], [0, 2.3, 0], [-0.08, 0, 2.39]]}, {"site": "F1", "mean": -1.09, "tensor": [[-1.06, 0, -0.43], [0, -1.24, 0], [-0.43, 0, -0.96]]}, {"site": "F2", "mean": -1.09, "tensor": [[-1.03, -0.03, 0.16], [-0.03, -1.17, 0.45], [0.16, 0.48, -1.07]]}]}, "structure": {"cell": {"a": 5.392, "b": 8.397, "c": 4.469, "beta": 94.75}, "sites": [["Cu", "4g", 0, 0.3273, 0], ["Ni", "2c", 0, 0, 0.5], ["F", "4i", 0.3393, 0, 0.7641], ["F", "8j", 0.147, 0.1663, 0.2514]], "relaxed_in": "r²SCAN+U (U = 2.4 eV on Ni)", "starting_structure": "a calculated one from the Alexandria database"}, "ground_state": {"method": "r²SCAN+U", "program": "dft", "energy_above_hull_meV_per_atom": 46, "magnetic_order": "ferrimagnetic"}, "notes_on_the_results": {"notes": ["Where the gap without exact exchange is narrow or closed, as it is here, HSE06's electronic permittivity can be far off.", "The remaining notes are on the crystal's structure and ground state.", "The crystal's relaxation began in space group P-31m with 9 atoms in the primitive cell, and didn't keep that symmetry.", "The crystal has moments on Cu, which has no U, and in our tests on such compounds the gap in r²SCAN+U was typically a third of HSE06's."]}, "run_times": {"this_property": ["HSE06 single point (9 atoms, 80 k-points, spin-polarised): 20 s on 16 vCPUs (Intel Xeon).", "HSE06 DFPT permittivity and Born charges with their ground state (9 atoms, 80 k-points, further k-points of its own for the field's response, spin-polarised): 8.5 min on 16 vCPUs (Intel Xeon).", "Together these used 2.4 vCPU-hours."]}}